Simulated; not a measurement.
{"material": "amorphous Sn₅₂Zn₂₈Ge₂₀ oxide", "family": "amorphous oxide semiconductors", "design": {"base": "Sn", "second": "Zn", "second_percent": 28, "third": "Ge", "third_percent": 20, "fourth": null, "fourth_percent": 0}, "nominal_atomic_percent": {"Ge": 7.35, "O": 63.24, "Sn": 19.12, "Zn": 10.29}, "method": "One cell of this glass, which learned potentials quenched from the melt and DFT then relaxed. One cell's values scatter about the glass's. Springs kept the hot anions from pairing. So fast a quench leaves more disorder than a real glass has, and the composition may really crystallise or unmix. VASP then calculated the cells in r²SCAN+rVV10 at one k-point, without spin. A learned potential proposes how the ions follow a strain or a field, and directions in which it slides are pinned. That can leave one cell's modulus a fifth too high. The moduli are Voigt's averages, an upper bound. Neighbours are counted within 1.32 times the cation's usual distance to its three nearest anions, and their means are over the cations. The mean bond length averages each kind of bond's median. The formation energy is from the elements' crystals and molecules, with no correction. The electrons' responses are plain r²SCAN's. The spectrum is of independent electrons on a finer mesh, with the empty bands raised by HSE06's shift. Tauc's line is fitted where α is 30,000 to 200,000 per cm, and no gap is given where it ends well below the cells' lowest transitions. The index is at 633 nm, from ε∞ in a finite field, with that spectrum's dispersion.", "check_against_measurements": {"summary": "Against measurements on dense films and bulk glasses of oxides and oxynitrides, this method's mean error, and its root-mean-square error in a change, were: density 1% low and 5% (45 cases); Young's modulus 18% low and 21% (29 cases); index 1% high and 3% (34 cases); dielectric constant κ 3% low and 37% (76 cases); Tauc gap 13% low and 23% (31 cases, and 1 with no value). Over amorphous materials of all sorts, they were 1% high and 2% for 50 bond lengths, and 1% high and 13% for 53 coordination numbers. No formation energy or thermal conductivity was compared.", "properties": {"density": {"bar": "met", "least_change_taken_as_resolved": "12%"}, "Young's modulus": {"bar": "missed, with an error in a change of 21% (23% among films), against a bar of 11% and 64% for predicting no change", "least_change_taken_as_resolved": "26%"}, "refractive index": {"bar": "missed, with an error in a change of 4.1% among films, against a bar of 3.5% and 19% for predicting no change", "least_change_taken_as_resolved": "7%"}, "dielectric constant κ": {"bar": "missed, with an error in a change of 37% (45% among films), against a bar of 15% and 90% for predicting no change", "least_change_taken_as_resolved": "57%"}, "mean bond length": {"bar": "missed, with an error in a change of 2.7% among films, against a bar of 2% and 22% for predicting no change", "least_change_taken_as_resolved": "4%"}, "mean coordination number": {"bar": "missed, with an error in a change of 13% (15% among films), against a bar of 10% and 69% for predicting no change", "least_change_taken_as_resolved": "17%"}}}, "atoms_in_the_cell": {"Ge": 7, "O": 62, "Sn": 19, "Zn": 10}, "density_g_per_cm3": 5.783, "youngs_modulus_gpa": 85.991, "mean_coordination": 5.278, "mean_bond_length_angstrom": 2.008, "formation_energy_ev_per_atom": -1.686, "bulk_modulus_gpa": 59.106, "shear_modulus_gpa": 34.191, "failures": [], "structure_from_the_learned_potential": {"cubic_cell_side_angstrom": 10.847, "positions_angstrom": {"Ge": [[5.463, 6.049, 2.049], [0.413, 2.934, 6.702], [0.735, 5.298, 2.687], [4.467, 10.284, 8.812], [4.659, 3.877, 5.865], [8.196, 10.717, 2.514], [4.791, 2.182, 0.726]], "O": [[6.795, 4.905, 8.538], [6.527, 8.059, 0.163], [0.031, 3.85, 3.469], [4.77, 2.891, 7.293], [4.554, 1.168, 4.84], [6.879, 0.986, 8.08], [5.066, 8.935, 2.608], [3.37, 0.773, 8.64], [4.339, 5.576, 9.441], [1.347, 10.803, 10.358], [0.803, 2.35, 8.369], [8.472, 10.731, 0.63], [8.525, 9.515, 9.239], [5.971, 3.658, 4.744], [9.655, 0.725, 3.01], [0.525, 4.671, 6.544], [2.411, 2.091, 2.935], [5.109, 2.952, 2.291], [6.214, 5.072, 0.724], [7.997, 3.083, 3.124], [10.432, 5.833, 1.517], [10.635, 8.287, 0.138], [5.661, 10.416, 10.136], [8.419, 7.221, 7.384], [2.76, 9.138, 1.106], [2.269, 4.807, 1.859], [0.456, 2.031, 0.899], [6.264, 7.678, 5.396], [3.898, 0.704, 0.891], [8.404, 8.891, 2.236], [9.099, 3.278, 0.642], [1.451, 9.192, 8.238], [3.107, 3.963, 5.086], [3.856, 3.33, 10.598], [1.823, 6.823, 10.34], [2.597, 6.785, 6.906], [5.007, 10.046, 7.178], [6.718, 0.856, 2.155], [8.552, 6.689, 10.459], [6.93, 6.628, 2.783], [4.469, 5.579, 3.387], [1.631, 1.924, 6.039], [9.633, 2.525, 6.224], [5.924, 7.457, 8.187], [4.27, 6.812, 0.963], [1.031, 4.439, 10.278], [10.667, 7.13, 8.558], [8.371, 5.092, 6.031], [9.093, 1.675, 9.128], [3.157, 8.245, 4.726], [1.242, 6.339, 3.962], [2.214, 10.425, 6.104], [10.457, 10.827, 7.385], [8.261, 9.838, 6.601], [7.272, 1.638, 5.567], [10.728, 8.017, 6.1], [4.945, 5.566, 6.354], [1.831, 10.473, 3.14], [9.725, 4.648, 9.001], [6.328, 2.3, 10.652], [7.383, 10.215, 4.091], [3.768, 8.775, 9.537]], "Sn": [[6.819, 6.13, 6.823], [6.587, 6.333, 9.929], [10.451, 2.953, 9.98], [1.798, 8.462, 6.207], [2.9, 5.183, 10.83], [6.808, 8.426, 3.558], [2.56, 0.903, 4.551], [1.614, 8.809, 10.265], [8.618, 0.939, 7.018], [6.202, 1.855, 3.78], [7.488, 0.697, 9.945], [9.708, 8.866, 7.665], [4.745, 8.885, 0.622], [8.641, 8.644, 0.214], [10.61, 6.155, 10.389], [9.846, 5.77, 7.31], [1.933, 0.709, 1.37], [1.518, 0.401, 7.973], [9.899, 2.569, 2.348]], "Zn": [[3.967, 6.983, 8.192], [5.476, 1.121, 6.663], [4.419, 6.843, 4.881], [3.418, 3.813, 3.106], [8.143, 3.481, 5.064], [2.859, 8.785, 2.988], [6.597, 9.024, 6.952], [5.16, 3.751, 8.988], [1.987, 5.508, 5.494], [7.322, 3.613, 1.266]]}}, "structure_relaxed_by_dft": {"cubic_cell_side_angstrom": 10.819, "positions_angstrom": {"Ge": [[5.452, 6.052, 2.052], [0.42, 2.937, 6.668], [0.736, 5.303, 2.683], [4.463, 10.243, 8.784], [4.645, 3.866, 5.852], [8.191, 10.714, 2.485], [4.772, 2.149, 0.724]], "O": [[6.784, 4.877, 8.517], [6.511, 8.048, 0.175], [0.054, 3.845, 3.475], [4.748, 2.872, 7.278], [4.537, 1.139, 4.808], [6.856, 0.947, 8.049], [5.054, 8.92, 2.621], [3.379, 0.777, 8.611], [4.329, 5.54, 9.422], [1.346, 10.781, 10.307], [0.807, 2.349, 8.338], [8.49, 10.719, 0.615], [8.489, 9.487, 9.208], [5.955, 3.64, 4.724], [9.65, 0.74, 3.004], [0.537, 4.676, 6.514], [2.412, 2.074, 2.913], [5.107, 2.937, 2.28], [6.198, 5.062, 0.731], [7.987, 3.072, 3.121], [10.388, 5.819, 1.516], [10.598, 8.282, 0.152], [5.652, 10.395, 10.117], [8.392, 7.209, 7.39], [2.727, 9.103, 1.113], [2.27, 4.802, 1.86], [0.452, 2.024, 0.887], [6.274, 7.665, 5.391], [3.889, 0.656, 0.904], [8.387, 8.881, 2.243], [9.057, 3.269, 0.626], [1.458, 9.161, 8.214], [3.091, 3.952, 5.07], [3.813, 3.291, 10.585], [1.809, 6.797, 10.329], [2.577, 6.764, 6.909], [4.983, 9.988, 7.145], [6.711, 0.883, 2.096], [8.524, 6.665, 10.432], [6.922, 6.63, 2.791], [4.46, 5.573, 3.389], [1.625, 1.924, 5.993], [9.611, 2.518, 6.196], [5.912, 7.435, 8.187], [4.263, 6.815, 0.955], [1.022, 4.421, 10.255], [10.649, 7.127, 8.549], [8.364, 5.091, 6.008], [9.065, 1.679, 9.089], [3.153, 8.226, 4.727], [1.241, 6.367, 3.945], [2.201, 10.401, 6.097], [10.434, 10.796, 7.38], [8.26, 9.806, 6.549], [7.25, 1.634, 5.559], [10.69, 7.956, 6.089], [4.935, 5.556, 6.345], [1.787, 10.429, 3.135], [9.704, 4.64, 8.946], [6.287, 2.306, 10.577], [7.331, 10.255, 4.065], [3.758, 8.745, 9.526]], "Sn": [[6.808, 6.107, 6.814], [6.56, 6.308, 9.911], [10.418, 2.95, 9.943], [1.789, 8.439, 6.197], [2.888, 5.158, 10.8], [6.803, 8.433, 3.565], [2.544, 0.885, 4.53], [1.602, 8.777, 10.237], [8.596, 0.935, 6.985], [6.194, 1.82, 3.771], [7.474, 0.702, 9.915], [9.687, 8.847, 7.652], [4.727, 8.889, 0.638], [8.606, 8.621, 0.217], [10.571, 6.135, 10.361], [9.843, 5.783, 7.272], [1.914, 0.693, 1.368], [1.516, 0.404, 7.978], [9.88, 2.589, 2.336]], "Zn": [[3.954, 6.965, 8.184], [5.441, 1.105, 6.643], [4.438, 6.844, 4.872], [3.422, 3.802, 3.098], [8.121, 3.481, 5.052], [2.806, 8.721, 2.984], [6.602, 8.997, 6.966], [5.161, 3.698, 8.987], [2.0, 5.51, 5.468], [7.274, 3.58, 1.278]]}}, "run_times": ["melt and quench on the learned potential PET-MAD-S 1.6 (with VASP's single points, to correct its pressure), 6 runs (98 to 101 atoms): 2,004 to 4,776 s each on 16 vCPUs (AMD EPYC, Intel Xeon).", "r²SCAN+rVV10 relaxation in VASP, 6 runs (98 to 101 atoms): 538 to 1,090 s each on 16 vCPUs (AMD EPYC, Intel Xeon).", "r²SCAN response to a field in VASP, 4 runs (98 to 101 atoms): 2,490 to 2,916 s each on 16 vCPUs (AMD EPYC).", "r²SCAN+rVV10 force constants in VASP, 4 runs (98 to 101 atoms): 1,124 to 1,985 s each on 16 vCPUs (AMD EPYC).", "r²SCAN+rVV10 elastic constants in VASP, 6 runs (98 to 101 atoms): 1,562 to 3,055 s each on 16 vCPUs (AMD EPYC).", "HSE06 levels in VASP, 4 runs (98 to 101 atoms): 315 to 584 s each on 16 vCPUs (AMD EPYC, Intel Xeon).", "r²SCAN optical spectrum in VASP, 4 runs (98 to 101 atoms): 1,154 to 1,877 s each on 16 vCPUs (AMD EPYC, Intel Xeon)."]}